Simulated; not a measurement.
{"formula": "GeSi", "space_group": "F-43m", "property": "infrared spectrum", "method": {"name": "r²SCAN, from the harmonic vibrations at Γ and the Born charges", "program": "dft", "known_error": "In our tests of r²SCAN on 200 measured infrared and Raman lines of 41 crystals, half of the frequencies were within 1.6% and nine in ten within 7%, soft ones worst, but no intensity was compared with a measurement."}, "notes": ["By symmetry, the optical modes are T2, seen in both Raman and infrared spectra.", "The lines are at their harmonic, transverse frequencies. Stability away from Γ wasn't calculated. Intensities are areas, averaged over directions and for a mole of the formula as it's written. A relative one has the largest as 100. Only the main shares of the kinetic energy are given."], "structure": {"cell": {"a": 5.545}, "sites": [["Ge", "4a", 0, 0, 0], ["Si", "4c", 0.25, 0.25, 0.25]], "relaxed_in": "r²SCAN", "starting_structure": "a calculated one from the Materials Project"}, "values": {"infrared_active_lines": 1, "strongest_line_cm-1": 416, "its_intensity_km_per_mol": 3.58, "total_intensity_km_per_mol": 3.58, "highest_polar_longitudinal_frequency_cm-1": 416, "lines": [{"frequency_cm-1": 416, "symmetry": "T2", "relative_intensity": 100, "raman_active": true, "kinetic_energy": "Si 72%, Ge 28%"}]}, "ground_state": {"method": "r²SCAN", "program": "dft", "energy_above_hull_meV_per_atom": 13, "magnetic_order": "none"}, "notes_on_the_results": {"notes": ["The Born charges, as means over directions and each element's atoms, are −0.16 for Ge and 0.16 for Si. A flat surface's strongest phonon polariton, at which the permittivity is −1, lies at 416 cm⁻¹.", "The remaining notes are on the crystal's structure and ground state.", "At its size, the gap in r²SCAN is typically 20 to 40% too narrow, by our tests, and can be under half the real one."]}, "run_times": {"this_property": ["r²SCAN DFPT Γ-point phonons, permittivity and Born charges with their ground state (2 atoms, 7×7×7 k-mesh, 10×10×10 k-mesh for the density and further k-points of its own for the field's response): 12 s on 4 vCPUs (Intel Xeon 6975P-C)."]}}